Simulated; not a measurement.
{"material": "amorphous Ga₀.₅Si₀.₅O₁.₅N₀.₁₇ on Si", "family": "amorphous insulators on silicon, germanium and other cubic channels", "design": {"channel": "Si", "host": "Si", "guest": "Ga", "share": 0.5, "nitrogen": 0.1}, "what": "one cell of amorphous Ga₀.₅Si₀.₅O₁.₅N₀.₁₇", "formula": "Ga23N7O70Si23", "method": "Quenched from the melt with the learned potential PET-MAD, which also gave the vibrations, and relaxed with its cell in r²SCAN (our DFT code). The gap with vibrations is from one snapshot, so its difference from the gap at rest is noisy. A gap is at Γ. It passes over one filled level for every 20 anions, and up to as many empty ones that are spread over fewer than ten atoms. The optical permittivity is from r²SCAN in VASP.", "check_against_measurements": {"summary": "This method failed its check, against internal photoemission from one group on 12 channels and photoemission from seven groups on silicon. Between channels, a change in the insulator's conduction edge over the channel's valence edge was 0.68 eV off (root mean square), where 0.5 was allowed and predicting no change gives 0.70. A change of insulator was 0.69 eV off for electrons, against 0.64, and 0.87 for holes, against 0.92. Without silica, both were about twice as far off as predicting no change. Against internal photoemission, the conduction edges of insulators other than silica lay 0.5 eV too low on silicon, on average, and 0.5 eV too high on germanium. Barriers for holes were 0.7 eV too high on average, and Al₂O₃'s and HfO₂'s on silicon 0.9 to 2.3 eV too high. Nine of the alloy channels weren't compared, SiGe among them. The channel's gap, which the barrier for electrons subtracts, is unchecked, as are the density, the permittivity and the bonds.", "properties": {}}, "caveats": ["By our own rule, a cell is partly crystallised if its cations' strongest Bragg peak is over half a perfect crystal's. Glassy ones have 0.15 to 0.4 of it, and some lie between.", "The hybrid's gaps of these glasses can miss those of real films by about 2 eV either way. Silica's is 9.9 eV against a measured 8.9 (Afanas'ev and Stesmans, 2000)."], "quench_ps": 14.7, "partly_crystallised": false, "density_g_cm3": 3.21, "optical_permittivity_zz": 2.575, "gap_ev": {"r2scan": 3.398, "hse06": 4.416, "dielectric_dependent_pbe0": 6.443, "dielectric_dependent_pbe0_with_vibrations": 6.205}, "cations": {"Ga": {"anions_around": 4.391, "median_bond_angstrom": 1.907}, "Si": {"anions_around": 4.0, "median_bond_angstrom": 1.626}}, "largest_force_left_ev_angstrom": 0.025, "structure_from_learned_potential": {"lattice_angstrom": [[12.166, 0.0, 0.0], [0.0, 12.166, 0.0], [0.0, 0.0, 12.166]], "sites_fractional": [["O", 0.0789, 0.2702, 0.0941], ["O", 0.0477, 0.7841, 0.5115], ["N", 0.4849, 0.5159, 0.193], ["O", 0.4191, 0.446, 0.7837], ["Ga", 0.6154, 0.419, 0.531], ["O", 0.4596, 0.4042, 0.5616], ["Ga", 0.3689, 0.3788, 0.4327], ["O", 0.5134, 0.1127, 0.5788], ["Ga", 0.2202, 0.2233, 0.8213], ["O", 0.3553, 0.6899, 0.2337], ["O", 0.0165, 0.2155, 0.2888], ["O", 0.0054, 0.6203, 0.1109], ["Si", 0.425, 0.8472, 0.5257], ["N", 0.9393, 0.0707, 0.9439], ["Ga", 0.8552, 0.7805, 0.8134], ["N", 0.0864, 0.1451, 0.548], ["Ga", 0.7381, 0.279, 0.209], ["Ga", 0.2982, 0.4695, 0.8722], ["Ga", 0.2894, 0.8924, 0.7278], ["Ga", 0.223, 0.2312, 0.5521], ["Si", 0.1117, 0.0443, 0.6484], ["O", 0.7768, 0.4519, 0.5099], ["Si", 0.1007, 0.3372, 0.9815], ["Si", 0.8935, 0.4889, 0.5749], ["O", 0.4643, 0.0295, 0.9952], ["Ga", 0.2594, 0.766, 0.3151], ["Si", 0.7796, 0.9935, 0.4458], ["O", 0.1655, 0.7891, 0.6988], ["Ga", 0.0654, 0.6448, 0.4704], ["O", 0.5892, 0.0765, 0.1702], ["O", 0.6874, 0.1856, 0.3174], ["Si", 0.612, 0.0756, 0.2996], ["O", 0.6214, 0.5605, 0.982], ["O", 0.3161, 0.7013, 0.8364], ["O", 0.9465, 0.7484, 0.7014], ["O", 0.8572, 0.2173, 0.1321], ["Si", 0.6807, 0.788, 0.5328], ["Ga", 0.2965, 0.6169, 0.4863], ["O", 0.3861, 0.9664, 0.482], ["O", 0.3444, 0.7633, 0.4528], ["O", 0.725, 0.7972, 0.2361], ["O", 0.9977, 0.406, 0.6179], ["Si", 0.5373, 0.4049, 0.2578], ["Si", 0.3269, 0.6955, 0.969], ["N", 0.7372, 0.0991, 0.5214], ["O", 0.5911, 0.5181, 0.658], ["O", 0.6887, 0.9776, 0.3445], ["O", 0.9458, 0.5589, 0.4744], ["O", 0.2595, 0.9874, 0.0565], ["O", 0.7177, 0.699, 0.4396], ["O", 0.7566, 0.5889, 0.2637], ["Ga", 0.4925, 0.5824, 0.0546], ["Si", 0.1998, 0.88, 0.1065], ["O", 0.0578, 0.2546, 0.8854], ["O", 0.3964, 0.8257, 0.6516], ["O", 0.8425, 0.5342, 0.6862], ["O", 0.3702, 0.5924, 0.6281], ["O", 0.2294, 0.3789, 0.4911], ["N", 0.2178, 0.757, 0.0345], ["Si", 0.6401, 0.1451, 0.6054], ["O", 0.8134, 0.3404, 0.3257], ["Si", 0.9517, 0.5061, 0.0733], ["Si", 0.7335, 0.8401, 0.1105], ["Si", 0.6867, 0.6935, 0.3095], ["O", 0.7605, 0.7303, 0.0408], ["Si", 0.9774, 0.279, 0.1816], ["O", 0.9086, 0.2505, 0.4906], ["Ga", 0.1598, 0.4353, 0.6427], ["O", 0.6584, 0.2787, 0.5638], ["O", 0.2377, 0.0095, 0.6457], ["N", 0.6814, 0.0902, 0.9734], ["O", 0.7624, 0.6558, 0.8479], ["O", 0.8332, 0.5263, 0.0156], ["O", 0.393, 0.5419, 0.3952], ["O", 0.5556, 0.8289, 0.5061], ["O", 0.1814, 0.648, 0.3754], ["O", 0.3039, 0.1402, 0.9043], ["Ga", 0.9547, 0.9266, 0.9927], ["Ga", 0.9802, 0.2498, 0.6227], ["Ga", 0.066, 0.7278, 0.0294], ["Si", 0.4533, 0.4932, 0.6665], ["O", 0.2271, 0.3491, 0.9369], ["O", 0.8313, 0.9348, 0.0917], ["O", 0.0982, 0.0915, 0.7773], ["Ga", 0.2396, 0.6523, 0.7187], ["Si", 0.0413, 0.8144, 0.6393], ["O", 0.1686, 0.5844, 0.5786], ["Ga", 0.7651, 0.2359, 0.4479], ["O", 0.6132, 0.4413, 0.3746], ["O", 0.3411, 0.1873, 0.473], ["Ga", 0.9892, 0.139, 0.4166], ["O", 0.6175, 0.3482, 0.1681], ["O", 0.0353, 0.4516, 0.9817], ["O", 0.7873, 0.9095, 0.8301], ["Ga", 0.713, 0.034, 0.8337], ["Si", 0.5841, 0.0218, 0.0485], ["O", 0.4469, 0.7225, 0.0185], ["Ga", 0.7136, 0.6035, 0.7099], ["O", 0.9004, 0.0211, 0.3959], ["N", 0.2027, 0.2935, 0.6911], ["Si", 0.7399, 0.6152, 0.9775], ["O", 0.3373, 0.555, 0.989], ["O", 0.498, 0.0935, 0.3608], ["O", 0.0632, 0.8824, 0.0903], ["O", 0.6894, 0.7368, 0.6534], ["Si", 0.9901, 0.1455, 0.8408], ["O", 0.6575, 0.1234, 0.7334], ["O", 0.9637, 0.7894, 0.9276], ["O", 0.5541, 0.6833, 0.3135], ["Ga", 0.8187, 0.0952, 0.037], ["O", 0.7714, 0.8842, 0.5207], ["O", 0.3258, 0.9259, 0.8639], ["Si", 0.4326, 0.0902, 0.4755], ["Ga", 0.7706, 0.4788, 0.3576], ["O", 0.2145, 0.8813, 0.2391], ["O", 0.9439, 0.4113, 0.1708], ["O", 0.912, 0.191, 0.7434], ["Si", 0.445, 0.611, 0.2851], ["O", 0.62, 0.8937, 0.0684], ["O", 0.0228, 0.9466, 0.6456], ["O", 0.4433, 0.33, 0.3153], ["O", 0.1897, 0.5187, 0.7754], ["Si", 0.3379, 0.0217, 0.9522]]}, "structure_after_r2scan": {"lattice_angstrom": [[11.836, -0.099, -0.183], [-0.099, 12.432, 0.477], [-0.183, 0.477, 12.213]], "sites_fractional": [["O", 0.0919, 0.2665, 0.1031], ["O", 0.0461, 0.7994, 0.5117], ["N", 0.4844, 0.518, 0.1951], ["O", 0.4189, 0.4414, 0.7808], ["Ga", 0.6215, 0.4104, 0.5388], ["O", 0.4618, 0.403, 0.5643], ["Ga", 0.3674, 0.3891, 0.4338], ["O", 0.5185, 0.0973, 0.5965], ["Ga", 0.2185, 0.2317, 0.8213], ["O", 0.3499, 0.686, 0.2185], ["O", 0.0266, 0.2167, 0.3014], ["O", 0.0357, 0.6022, 0.086], ["Si", 0.4116, 0.8468, 0.5184], ["N", 0.91, 0.0675, 0.93], ["Ga", 0.8358, 0.7795, 0.7998], ["N", 0.0934, 0.1415, 0.5574], ["Ga", 0.7409, 0.2793, 0.2109], ["Ga", 0.3009, 0.4732, 0.8667], ["Ga", 0.289, 0.8726, 0.7414], ["Ga", 0.2241, 0.2352, 0.5588], ["Si", 0.1097, 0.0378, 0.6593], ["O", 0.7791, 0.451, 0.513], ["Si", 0.1035, 0.327, 0.9825], ["Si", 0.8938, 0.5009, 0.5756], ["O", 0.4584, 0.0364, 0.0069], ["Ga", 0.261, 0.7725, 0.287], ["Si", 0.7813, 0.9935, 0.4626], ["O", 0.1482, 0.7803, 0.7094], ["Ga", 0.0603, 0.6691, 0.4639], ["O", 0.5759, 0.0612, 0.1862], ["O", 0.7029, 0.173, 0.3152], ["Si", 0.6111, 0.0728, 0.3116], ["O", 0.6189, 0.5517, 0.9873], ["O", 0.323, 0.7181, 0.8209], ["O", 0.9229, 0.7518, 0.6882], ["O", 0.865, 0.2177, 0.1392], ["Si", 0.6761, 0.7901, 0.5454], ["Ga", 0.2972, 0.6284, 0.4711], ["O", 0.3797, 0.971, 0.488], ["O", 0.3509, 0.7713, 0.4266], ["O", 0.7258, 0.799, 0.244], ["O", 0.0008, 0.4197, 0.6095], ["Si", 0.5332, 0.4034, 0.2627], ["Si", 0.3315, 0.7025, 0.9549], ["N", 0.7417, 0.0959, 0.5322], ["O", 0.5992, 0.5085, 0.6605], ["O", 0.6831, 0.9724, 0.3657], ["O", 0.938, 0.5826, 0.4766], ["O", 0.2398, 0.9935, 0.0044], ["O", 0.7098, 0.7086, 0.4541], ["O", 0.7602, 0.5996, 0.2839], ["Ga", 0.4903, 0.5814, 0.0532], ["Si", 0.1955, 0.8839, 0.0698], ["O", 0.0704, 0.2317, 0.9015], ["O", 0.3527, 0.8009, 0.6301], ["O", 0.8456, 0.5338, 0.6883], ["O", 0.3806, 0.5906, 0.6152], ["O", 0.2289, 0.3828, 0.4954], ["N", 0.2213, 0.7654, 0.008], ["Si", 0.6482, 0.138, 0.6178], ["O", 0.8108, 0.3425, 0.3275], ["Si", 0.9626, 0.4965, 0.0656], ["Si", 0.728, 0.8333, 0.1141], ["Si", 0.6865, 0.697, 0.3238], ["O", 0.7461, 0.7251, 0.0488], ["Si", 0.9896, 0.2768, 0.1884], ["O", 0.9172, 0.2527, 0.4967], ["Ga", 0.161, 0.4471, 0.6338], ["O", 0.6602, 0.2695, 0.5638], ["O", 0.2353, 0.996, 0.6651], ["N", 0.6835, 0.0916, 0.9934], ["O", 0.7593, 0.6496, 0.8539], ["O", 0.8346, 0.5282, 0.0283], ["O", 0.3839, 0.544, 0.3896], ["O", 0.5472, 0.8318, 0.5224], ["O", 0.1711, 0.6701, 0.3627], ["O", 0.3261, 0.1437, 0.8662], ["Ga", 0.9251, 0.9123, 0.9673], ["Ga", 0.002, 0.2616, 0.6272], ["Ga", 0.0675, 0.7264, 0.0057], ["Si", 0.458, 0.4894, 0.6627], ["O", 0.23, 0.3494, 0.9326], ["O", 0.8328, 0.9219, 0.0919], ["O", 0.0889, 0.0836, 0.7823], ["Ga", 0.251, 0.6628, 0.6977], ["Si", 0.0299, 0.8168, 0.6392], ["O", 0.1731, 0.5979, 0.5648], ["Ga", 0.77, 0.2316, 0.453], ["O", 0.6102, 0.4351, 0.3783], ["O", 0.346, 0.1895, 0.4917], ["Ga", 0.9927, 0.1409, 0.4319], ["O", 0.6114, 0.3465, 0.178], ["O", 0.0231, 0.4304, 0.9703], ["O", 0.7886, 0.9043, 0.8529], ["Ga", 0.7378, 0.0443, 0.8597], ["Si", 0.5808, 0.0208, 0.0628], ["O", 0.4545, 0.7214, 0.01], ["Ga", 0.7161, 0.5954, 0.7179], ["O", 0.902, 0.025, 0.409], ["N", 0.1737, 0.2974, 0.6881], ["Si", 0.7373, 0.6142, 0.9854], ["O", 0.3355, 0.5624, 0.9751], ["O", 0.5042, 0.1064, 0.3779], ["O", 0.056, 0.8752, 0.0605], ["O", 0.6852, 0.7324, 0.6682], ["Si", 0.9865, 0.1448, 0.8393], ["O", 0.6752, 0.1213, 0.746], ["O", 0.9522, 0.7784, 0.9128], ["O", 0.5509, 0.6798, 0.3169], ["Ga", 0.8263, 0.0915, 0.0577], ["O", 0.7722, 0.8834, 0.5417], ["O", 0.3687, 0.9307, 0.8501], ["Si", 0.4343, 0.0916, 0.4899], ["Ga", 0.7684, 0.4741, 0.359], ["O", 0.2295, 0.8877, 0.199], ["O", 0.9589, 0.4061, 0.1719], ["O", 0.9173, 0.2126, 0.7441], ["Si", 0.4423, 0.61, 0.2781], ["O", 0.6121, 0.8927, 0.0758], ["O", 0.0134, 0.9453, 0.6509], ["O", 0.4306, 0.3345, 0.3197], ["O", 0.1987, 0.5267, 0.7606], ["Si", 0.3482, 0.026, 0.9277]]}, "run_times": ["r²SCAN and HSE06 on the channel's crystal in our DFT code (8 atoms): 26 s on 16 vCPUs (Intel Xeon).", "melt, quench and vibrations of the glass with PET-MAD, 6 runs (123 atoms): 1,172 to 3,433 s each on 4 vCPUs (AMD EPYC, Intel Xeon).", "r²SCAN relaxation of the glass in our DFT code, 6 runs (123 atoms): 211 to 495 s each on 16 vCPUs (AMD EPYC, Intel Xeon).", "levels of the glass in our DFT code, once with HSE06 and twice with dielectric-dependent PBE0, 6 runs (123 atoms): 395 to 811 s each on 16 vCPUs (AMD EPYC, Intel Xeon).", "melt and quench of the insulator on the channel with PET-MAD, 10 runs (237 atoms): 650 to 1,381 s each on 16 vCPUs (AMD EPYC, Intel Xeon).", "r²SCAN relaxation of the stack in our DFT code, 10 runs (237 atoms): 126 to 229 s each on 16 vCPUs (AMD EPYC, Intel Xeon)."]}